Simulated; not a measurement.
{"formula": "CsRbSrF4", "space_group": "I4mm", "property": "refractive index and optical absorption", "method": {"name": "r²SCAN by independent particles, moved to HSE06's gap, without excitons, local fields, phonons or spin–orbit coupling", "program": "dft", "known_error": "In our tests on 54 crystals with direct gaps over 1.2 eV, it missed the refractive index measured below the gap by 3% on average, while Abbe numbers were about a quarter too high, and absorption near the edge was often only half the measured."}, "notes": ["The onsets rest on HSE06's gap, which is too narrow in such halides, and leave out excitons, which lower a real edge and so take back part of that error. In our tests on five, that gap lay from 1.5 eV under the measured edge of absorption to 0.3 above it.", "The remaining notes are on the crystal's structure and ground state.", "The gap of a halide in r²SCAN is typically 25 to 35% too narrow, by our tests."], "structure": {"cell": {"a": 4.711, "c": 14.573}, "sites": [["Cs", "2a", 0, 0, 0], ["Rb", "2a", 0, 0, 0.2939], ["Sr", "2a", 0, 0, 0.648], ["F", "2a", 0, 0, 0.4823], ["F", "2a", 0, 0, 0.8106], ["F", "4b", 0, 0.5, 0.1538]], "relaxed_in": "r²SCAN", "starting_structure": "a calculated one from the Alexandria database"}, "values": {"refractive_index_at_long_wavelengths": 1.44, "electronic_permittivity": 2.08, "refractive_index_at_589_nm": 1.45, "birefringence_at_long_wavelengths": 0.006, "birefringence_at_589_nm": 0.006, "abbe_number": 86, "onset_of_direct_absorption_at_1_per_μm_eV": 7.72, "onset_above_band_gap_eV": 0.18, "onset_of_direct_absorption_at_10_per_μm_eV": 9.11, "direct_absorption_at_589_nm_per_μm": 0, "efficiency_of_an_ideal_solar_cell_0.5_μm_thick_by_direct_absorption_percent": 0.0}, "ground_state": {"method": "r²SCAN", "program": "dft", "energy_above_hull_meV_per_atom": 47, "magnetic_order": "none"}, "notes_on_the_results": {"notes": ["Every transition is moved up by 1.22 eV, which makes the least direct gap 7.54 eV, as in HSE06. That is also its band gap.", "The transition across r²SCAN's least direct gap, at Γ, is weak: its Kane energy 2|p|²/m is 0.86 eV, as a mean over polarisations (0.00 across c and 2.6 along c). The first transition at that point whose mean Kane energy is 1 eV or more lies 0.20 eV higher.", "Some polarisation reaches 1 per μm at 7.57 eV, and at 7.76 eV all of them do, a spread of 0.20 eV. By axis, it is first reached at 7.76 eV across c and 7.57 eV along c.", "Up to 15 eV, the mean ε₂, smoothed by 0.1 eV, has peaks of 2.0 at 11.0 eV and 1.9 at 11.7 eV."]}, "run_times": {"this_property": ["HSE06 single point with band energies (7 atoms, 32 k-points, bands at 3 k-points): 5 s on 16 vCPUs (AMD EPYC).", "r²SCAN single point with independent-particle optics (7 atoms, 100 k-points, 50-point k-mesh for the optics, 66 bands, k·p interpolation between the k-points): 45 s on 4 vCPUs (Intel Xeon).", "r²SCAN single point with independent-particle optics (7 atoms, 100 k-points, 1 k-point for the optics, 25 empty bands): 16 s on 4 vCPUs (Intel Xeon).", "Together these used 5.4 vCPU-minutes."]}}